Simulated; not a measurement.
{"material": "amorphous SiO₂/largely crystalline HfO₂ with an oxide layer of 75% Li and 25% W", "family": "dipole layers between amorphous silica and largely crystalline hafnia", "design": {"dopant": "Li", "codopant": "W", "share": 25}, "added_cations_1e14_per_cm2": {"Li": 5.44, "W": 1.81}, "method": "Learned potentials made this structure. NEP89 quenched the two films, and PET-MAD relaxed them, and then, with every mass set to 25 u, melted the middle of the stack at 5000 K, held it at 3200 K for 4.5 ps, cooled it to 1400 K in 9 ps and then to 100 K, and relaxed it. r²SCAN at 500 eV (PAW, Γ point, dipole correction) then relaxed it for up to 12 steps, towards 0.12 eV/Å. Atoms tagged 0 stayed where the potentials put them, and those tagged 2 moved as one body. The undoped stacks' and crystalline oxides' values were calculated beforehand in the DFT code, with the same PAW files. A threshold shift is the vacuum step of a blank, which is the same stack with a layer of HfO₂, less this stack's.", "check_against_measurements": "This method missed its check: for six elements, differences between mean shifts were 0.32 V off, where 0.25 was allowed and predicting no change gives 0.44. That supports a large change's direction, and not its size. The other quantities are unchecked. No measured shift was compared for Li. No measured shift was compared for W.", "limits": "There is no silicon channel, gate metal or fixed charge, and the layer was put at the interface by hand. The potentials have no explicit long-range electrostatics. PET-MAD's energies favour large dipoles more than r²SCAN's do, so it probably exaggerates differences between layers. The slab's free faces can set its gap. The melt's height is fixed by an assumed volume for each oxide, which the added thickness mostly repeats.", "note": "This is one small glass. Its step scatters from glass to glass by 0.6 to 1.2 V, depending on the layer, so only the mean of many is a prediction. A state's shares are as the DFT code divides it among the atoms, and another division would give other shares.", "zero_of_the_shifts": "The blank only adds HfO₂ to HfO₂, which should shift nothing, yet its vacuum step lies 0.26 ± 0.05 V from that of the stack with no layer, for an unknown cause. So the zero of these shifts is unsure by about that much, and those from the blank were mostly more negative than the measured ones.", "threshold_shift_of_all_cells_V": {"mean": -0.741, "standard_error": 0.079, "cells": 127, "mean_from_the_stack_with_no_layer": -0.474}, "r2SCAN": {"vacuum_step_hafnia_less_silica_eV": -0.247, "slab_gap_eV": 3.665, "highest_filled_state_shares": {"O": 0.95, "Si": 0.0, "Hf": 0.04, "Li": 0.0, "W": 0.0}, "lowest_empty_state_shares": {"O": 0.36, "Si": 0.02, "Hf": 0.02, "Li": 0.01, "W": 0.59}, "threshold_shift_V": -1.298, "largest_force_left_eV_per_angstrom": 0.1, "dopants": {"Li": {"effective_coordination_number": 3.65, "oxygen_bond_angstrom": 2.018, "share_of_its_oxygens_on_Si": 0.46, "share_of_its_oxygens_on_Hf": 0.62}, "W": {"effective_coordination_number": 4.31, "oxygen_bond_angstrom": 1.818, "share_of_its_oxygens_on_Si": 0.33, "share_of_its_oxygens_on_Hf": 0.33}}, "Si_O_Si_bridges": 43, "oxygens_on_one_Si": 10, "O_O_bonds": 0}, "structure_from_the_learned_potentials": {"cell_angstrom": [10.5, 10.5, 28.0], "elements": "O Si Si Si O O O Si O O O O O O O Si O O Si Si O O Si O O Si O O Si O Si O Si O Si O O O Si O O O O O Si Si O O O Si O O O O Si O O Si O O O O O Si O Si O Si Si Si O O O O O Hf O Hf O O Hf Hf Hf Hf Hf O O O Hf O O O O Hf O Hf O O O O O O O O O O O O O Hf O Hf Hf O Hf Hf O O O O Hf Hf O O O Hf O O Hf O Hf Hf Hf O O O Hf O O O O Hf O O O O Li Li O Li Li O W O Li Li W O O O O", "tags": "11101010011010101100010010001110100001111110111101101010100001010011101011112111111121212122222122121222122212212221111121112221112222112212212111111111111111111", "positions_angstrom": [[0.779, 2.502, 13.653], [5.776, 10.024, 10.138], [3.072, 6.172, 13.015], [6.634, 8.382, 7.334], [3.502, 2.718, 17.041], [3.826, 2.789, 8.649], [6.401, 1.089, 10.083], [9.465, 2.589, 8.101], [0.504, 2.255, 7.638], [8.037, 6.051, 15.187], [8.835, 7.9, 10.549], [0.215, 10.23, 7.595], [6.412, 9.026, 11.239], [9.564, 5.928, 5.914], [4.15, 10.328, 10.429], [0.152, 10.073, 5.96], [1.777, 5.172, 12.513], [7.38, 3.612, 10.838], [8.408, 1.641, 5.665], [4.251, 2.934, 7.109], [5.741, 6.997, 7.336], [2.236, 0.518, 12.509], [5.97, 5.375, 7.256], [7.142, 5.053, 6.193], [6.692, 6.368, 10.823], [5.689, 0.572, 5.927], [8.088, 7.968, 6.79], [10.138, 7.206, 8.224], [0.991, 7.289, 14.468], [8.793, 8.585, 15.198], [7.285, 5.064, 10.054], [8.391, 1.663, 7.299], [3.54, 3.406, 10.076], [6.766, 9.087, 8.776], [2.854, 0.858, 5.972], [1.548, 0.157, 5.3], [4.211, 0.313, 5.257], [1.53, 0.532, 9.808], [9.761, 6.799, 9.76], [7.684, 7.528, 12.96], [5.007, 3.644, 10.683], [8.643, 2.001, 12.546], [2.493, 4.628, 9.919], [4.683, 4.481, 6.81], [7.413, 7.732, 11.396], [10.054, 9.598, 15.387], [8.393, 4.637, 17.697], [9.31, 2.072, 9.573], [3.076, 2.492, 6.047], [2.15, 1.564, 13.85], [0.711, 6.543, 10.447], [6.43, 4.784, 8.692], [8.882, 5.423, 9.882], [9.149, 4.119, 7.705], [8.598, 7.235, 14.271], [2.651, 0.53, 7.583], [10.267, 10.29, 16.84], [9.586, 7.378, 6.691], [9.504, 0.503, 5.266], [8.792, 3.213, 5.266], [6.974, 1.133, 5.076], [2.929, 2.275, 11.0], [6.045, 9.573, 6.421], [2.727, 0.676, 10.946], [5.433, 1.809, 6.963], [8.686, 4.574, 6.211], [4.408, 10.409, 13.844], [6.148, 2.521, 11.049], [2.004, 5.751, 10.966], [1.196, 0.878, 8.216], [9.946, 0.275, 14.289], [10.424, 8.464, 5.794], [1.185, 6.057, 15.486], [10.119, 6.974, 13.644], [1.243, 4.981, 18.603], [10.162, 3.63, 18.668], [10.211, 1.166, 21.109], [3.204, 3.908, 18.719], [8.447, 7.731, 19.338], [8.31, 10.146, 18.457], [3.202, 9.16, 18.801], [1.424, 1.096, 17.305], [10.039, 9.04, 18.707], [6.803, 8.91, 18.808], [6.711, 4.945, 22.497], [4.889, 2.569, 19.289], [4.962, 8.897, 22.862], [5.196, 10.231, 18.869], [4.962, 7.529, 21.391], [1.582, 2.485, 19.127], [3.207, 3.695, 20.912], [6.711, 6.413, 21.103], [10.214, 3.695, 20.914], [10.21, 4.944, 22.5], [3.209, 1.166, 21.106], [4.969, 1.278, 17.63], [4.958, 3.648, 22.862], [1.464, 8.894, 22.863], [5.822, 5.024, 16.391], [10.21, 6.414, 21.107], [6.553, 7.661, 17.271], [1.463, 3.647, 22.874], [1.46, 0.837, 22.924], [8.461, 0.84, 22.923], [5.05, 5.068, 18.958], [8.457, 6.092, 22.921], [6.718, 3.693, 20.914], [4.962, 0.838, 22.916], [5.956, 3.058, 14.784], [4.962, 2.279, 21.39], [6.718, 8.942, 20.908], [4.252, 3.978, 15.362], [1.46, 7.529, 21.389], [1.46, 6.09, 22.921], [8.462, 7.531, 21.389], [1.542, 6.606, 17.462], [8.476, 2.653, 19.332], [10.259, 7.53, 17.414], [4.069, 5.462, 14.008], [1.619, 7.732, 19.251], [10.211, 10.191, 22.494], [4.925, 6.541, 17.553], [3.337, 2.643, 14.115], [3.283, 5.238, 17.048], [3.213, 6.415, 21.107], [6.713, 10.194, 22.493], [10.213, 8.943, 20.907], [4.86, 7.74, 19.281], [6.754, 3.853, 18.826], [1.909, 0.811, 15.269], [1.46, 2.282, 21.398], [8.463, 2.283, 21.396], [3.21, 10.19, 22.493], [8.466, 3.649, 22.873], [10.469, 2.524, 17.107], [3.267, 0.117, 17.334], [3.21, 4.943, 22.498], [6.715, 1.165, 21.104], [0.92, 8.742, 15.164], [4.963, 6.091, 22.924], [8.464, 8.897, 22.864], [7.579, 4.043, 15.747], [3.21, 8.942, 20.906], [1.304, 10.216, 18.821], [8.246, 1.969, 15.469], [6.619, 2.598, 17.361], [9.168, 2.959, 11.078], [0.561, 4.547, 14.054], [5.749, 0.592, 15.972], [8.388, 6.768, 17.132], [8.113, 0.702, 9.116], [9.282, 3.924, 14.441], [9.437, 2.081, 14.074], [3.257, 7.826, 17.206], [8.403, 1.27, 17.372], [3.215, 9.851, 15.342], [5.793, 0.934, 14.134], [7.128, 10.462, 13.725], [5.803, 1.933, 12.459], [2.359, 7.483, 13.62], [3.364, 6.568, 11.432]]}, "structure_after_r2SCAN": {"cell_angstrom": [10.5, 10.5, 28.0], "elements": "O Si Si Si O O O Si O O O O O O O Si O O Si Si O O Si O O Si O O Si O Si O Si O Si O O O Si O O O O O Si Si O O O Si O O O O Si O O Si O O O O O Si O Si O Si Si Si O O O O O Hf O Hf O O Hf Hf Hf Hf Hf O O O Hf O O O O Hf O Hf O O O O O O O O O O O O O Hf O Hf Hf O Hf Hf O O O O Hf Hf O O O Hf O O Hf O Hf Hf Hf O O O Hf O O O O Hf O O O O Li Li O Li Li O W O Li Li W O O O O", "tags": "11101010011010101100010010001110100001111110111101101010100001010011101011112111111121212122222122121222122212212221111121112221112222112212212111111111111111111", "positions_angstrom": [[0.959, 2.249, 13.538], [5.849, 9.934, 10.102], [3.234, 5.959, 12.933], [6.634, 8.382, 7.334], [3.804, 2.394, 16.909], [3.826, 2.789, 8.649], [6.451, 1.011, 10.031], [9.465, 2.589, 8.101], [0.504, 2.255, 7.638], [8.297, 5.795, 15.092], [8.874, 7.843, 10.546], [0.215, 10.23, 7.595], [6.467, 8.939, 11.224], [9.564, 5.928, 5.914], [4.212, 10.201, 10.326], [0.152, 10.073, 5.96], [1.86, 5.029, 12.487], [7.4, 3.552, 10.819], [8.408, 1.641, 5.665], [4.251, 2.934, 7.109], [5.741, 6.997, 7.336], [2.398, 0.27, 12.437], [5.97, 5.375, 7.256], [7.142, 5.053, 6.193], [6.724, 6.308, 10.839], [5.689, 0.572, 5.927], [8.088, 7.968, 6.79], [10.138, 7.206, 8.224], [1.178, 7.054, 14.382], [8.996, 8.367, 15.16], [7.303, 5.015, 10.055], [8.391, 1.663, 7.299], [3.559, 3.304, 10.111], [6.766, 9.087, 8.776], [2.854, 0.858, 5.972], [1.548, 0.157, 5.3], [4.211, 0.313, 5.257], [1.555, 0.453, 9.782], [9.792, 6.745, 9.757], [7.804, 7.378, 12.96], [5.026, 3.532, 10.724], [8.83, 1.737, 12.372], [2.443, 4.462, 9.928], [4.683, 4.481, 6.81], [7.472, 7.658, 11.421], [10.269, 9.371, 15.295], [8.652, 4.314, 17.568], [9.35, 2.085, 9.577], [3.076, 2.492, 6.047], [2.323, 1.325, 13.76], [0.749, 6.455, 10.426], [6.43, 4.784, 8.692], [8.9, 5.375, 9.87], [9.149, 4.119, 7.705], [8.784, 7.036, 14.215], [2.651, 0.53, 7.583], [10.479, 10.049, 16.75], [9.586, 7.378, 6.691], [9.504, 0.503, 5.266], [8.792, 3.213, 5.266], [6.974, 1.133, 5.076], [2.993, 2.119, 10.987], [6.045, 9.573, 6.421], [2.806, 0.524, 10.875], [5.433, 1.809, 6.963], [8.686, 4.574, 6.211], [4.62, 10.197, 13.798], [6.2, 2.415, 11.035], [2.026, 5.631, 10.946], [1.196, 0.878, 8.216], [10.155, 0.007, 14.154], [10.424, 8.464, 5.794], [1.382, 5.78, 15.351], [10.296, 6.814, 13.546], [1.529, 4.632, 18.476], [10.441, 3.299, 18.53], [10.51, 0.785, 20.971], [3.495, 3.558, 18.587], [8.735, 7.364, 19.191], [8.575, 9.812, 18.38], [3.493, 8.816, 18.657], [1.693, 0.78, 17.205], [10.305, 8.709, 18.588], [7.084, 8.556, 18.682], [7.01, 4.564, 22.359], [5.183, 2.2, 19.157], [5.262, 8.516, 22.724], [5.472, 9.877, 18.714], [5.262, 7.148, 21.253], [1.871, 2.122, 18.984], [3.506, 3.313, 20.774], [7.01, 6.032, 20.965], [10.514, 3.313, 20.776], [10.51, 4.562, 22.362], [3.508, 0.784, 20.968], [5.249, 0.935, 17.484], [5.257, 3.267, 22.724], [1.763, 8.512, 22.725], [6.053, 4.766, 16.156], [10.509, 6.032, 20.969], [6.842, 7.316, 17.14], [1.762, 3.266, 22.736], [1.759, 0.455, 22.786], [8.76, 0.459, 22.785], [5.343, 4.705, 18.764], [8.757, 5.71, 22.783], [7.017, 3.311, 20.776], [5.261, 0.457, 22.778], [6.146, 2.725, 14.716], [5.261, 1.898, 21.252], [7.018, 8.561, 20.77], [4.452, 3.706, 15.239], [1.76, 7.147, 21.251], [1.759, 5.709, 22.783], [8.761, 7.149, 21.251], [1.824, 6.272, 17.349], [8.773, 2.286, 19.178], [10.553, 7.219, 17.295], [4.256, 5.197, 13.854], [1.94, 7.357, 19.116], [10.51, 9.809, 22.356], [5.207, 6.227, 17.393], [3.485, 2.425, 14.006], [3.53, 4.906, 16.907], [3.512, 6.033, 20.969], [7.013, 9.813, 22.355], [10.512, 8.562, 20.769], [5.148, 7.373, 19.141], [7.048, 3.496, 18.72], [2.114, 0.546, 15.162], [1.76, 1.9, 21.26], [8.762, 1.902, 21.258], [3.509, 9.809, 22.355], [8.765, 3.267, 22.735], [10.771, 2.25, 16.946], [3.542, -0.208, 17.186], [3.509, 4.562, 22.36], [7.014, 0.784, 20.966], [1.13, 8.5, 15.093], [5.262, 5.709, 22.786], [8.764, 8.516, 22.726], [7.797, 3.764, 15.632], [3.51, 8.561, 20.768], [1.594, 9.846, 18.677], [8.473, 1.691, 15.334], [6.867, 2.318, 17.214], [9.223, 2.994, 11.081], [0.744, 4.289, 14.038], [6.134, 0.218, 15.88], [8.682, 6.426, 17.066], [8.212, 0.669, 9.223], [9.444, 3.655, 14.25], [9.62, 1.81, 13.91], [3.536, 7.501, 17.053], [8.678, 0.939, 17.264], [3.333, 9.515, 15.161], [6.05, 0.665, 14.071], [7.354, 10.214, 13.528], [5.938, 1.741, 12.417], [2.573, 7.279, 13.576], [3.44, 6.388, 11.343]]}, "run_times": ["melt and quench of 2 cells with the learned potential PET-MAD, 64 runs (161 atoms): 2,930 to 5,419 s each on 4 vCPUs (AMD EPYC, Intel Xeon).", "r²SCAN relaxation, 127 runs (161 atoms): 95 to 744 s each on 16 vCPUs (AMD EPYC, Intel Xeon).", "HSE06 single point, 4 runs (161 atoms): 447 to 603 s each on 16 vCPUs (AMD EPYC, Intel Xeon)."]}